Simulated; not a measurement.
{"formula": "C10H7BrN2O2", "space_group": "P-1", "property": "orbital make-up of the electronic states", "method": {"name": "r²SCAN+rVV10, with Löwdin's projections of the states", "program": "our DFT code", "known_error": "In our tests on 61 crystals, our DFT code and VASP agreed within 0.05 eV on a centre and 1 point on a share nine times in ten, but another choice of orbitals often changes a share by 10 to 60% of itself, and typically moves a centre by 0.1 eV, or by 0.3 for an early metal's d and 0.7 for a metal's p."}, "notes": ["Our DFT code projects the states on free atoms' orbitals, made orthogonal by Löwdin's method, and our own script averages over energy, so counts and shares are approximate.", "A shell's centre is the mean energy of the middle 80% of its filled states, over all its element's atoms, and its marks are the means around their 10% and 90% points. Its count includes its share of the bonds, so a formally empty shell has one too.", "Energies are from the valence-band top, and states are counted down to −12 eV. A shell may have gaps between its marks, so its centre is a mean and needn't be a level. Weight in a distant band can pull a mark far out, and the centre too.", "The shares of the highest filled and the lowest empty state are means over any states that are degenerate with them. Those within 0.3 eV can differ, since a flatter band nearby can outweigh that state.", "The rest of the states lies in shells that aren't named, such as most elements' outer s, or in no orbital, as between the atoms.", "These states are calculated without spin–orbit coupling, which would split Br 4p."], "caution": "Some of these results are doubtful; see the notes after them.", "values": {"filled_shells": {"C 2p": {"electrons_per_atom": 2.6, "centre_eV": -5.72, "lower_mark_eV": -10.3, "upper_mark_eV": -1.7}, "H 1s": {"electrons_per_atom": 0.7, "centre_eV": -7.0, "lower_mark_eV": -10.7, "upper_mark_eV": -4.1}, "O 2p": {"electrons_per_atom": 4.4, "centre_eV": -5.11, "lower_mark_eV": -9.6, "upper_mark_eV": -2.1}, "N 2p": {"electrons_per_atom": 3.2, "centre_eV": -5.82, "lower_mark_eV": -10.5, "upper_mark_eV": -1.4}, "Br 4p": {"electrons_per_atom": 5.0, "centre_eV": -3.2, "lower_mark_eV": -6.3, "upper_mark_eV": -1.9}}, "shares_within_0.3_eV_of_the_valence_band_top_percent": {"C 2p": 59, "N 2p": 27, "O 2p": 7, "Br 4p": 5, "the rest": 1}, "shares_within_0.3_eV_of_the_conduction_band_bottom_percent": {"C 2p": 58, "N 2p": 27, "O 2p": 11, "Br 4p": 1, "the rest": 3}, "shares_of_the_highest_filled_state_percent": {"C 2p": 64, "N 2p": 24, "O 2p": 8, "Br 4p": 3, "the rest": 1}, "shares_of_the_lowest_empty_state_percent": {"C 2p": 57, "N 2p": 28, "O 2p": 10, "Br 4p": 1, "the rest": 3}}, "structure": {"cell": {"a": 5.851, "b": 7.409, "c": 11.299, "alpha": 76.85, "beta": 77.7, "gamma": 86.46}, "sites": [["C", "2i", 0.0237, 0.4482, 0.3583], ["C", "2i", 0.024, 0.9485, 0.7349], ["C", "2i", 0.0455, 0.6184, 0.1476], ["C", "2i", 0.0638, 0.1177, 0.1358], ["C", "2i", 0.0822, 0.4402, 0.7312], ["C", "2i", 0.1479, 0.9485, 0.3128], ["C", "2i", 0.2569, 0.396, 0.327], ["C", "2i", 0.2793, 0.5631, 0.1169], ["C", "2i", 0.349, 0.9491, 0.2129], ["C", "2i", 0.3852, 0.4505, 0.2066], ["H", "2i", 0.0763, 0.5968, 0.5483], ["H", "2i", 0.1457, 0.8764, 0.4073], ["H", "2i", 0.1987, 0.9187, 0.6885], ["H", "2i", 0.2262, 0.2125, 0.9093], ["H", "2i", 0.2623, 0.3953, 0.7068], ["H", "2i", 0.3778, 0.6129, 0.0237], ["H", "2i", 0.4335, 0.5929, 0.8172], ["O", "2i", 0.29, 0.054, 0.1039], ["O", "2i", 0.4581, 0.1215, 0.7888], ["N", "2i", 0.0446, 0.778, 0.9431], ["N", "2i", 0.0661, 0.2694, 0.9397], ["Br", "2i", 0.4003, 0.2461, 0.4527]], "relaxed_in": "r²SCAN+rVV10", "starting_structure": "a measured one from the Crystallography Open Database"}, "ground_state": {"method": "r²SCAN+rVV10", "program": "our DFT code", "energy_above_hull_meV_per_atom": 346, "magnetic_order": "none"}, "notes_on_the_results": {"notes": ["What a shell has below the lowest energy that is counted, as in the 2s bands of N, O and F, is left out, so its count can be short. That limit may run through a band here, so the marks and centres of C 2p, H 1s and N 2p may depend on it.", "The remaining notes are on the crystal's structure and ground state.", "In our tests on crystals of molecules, so narrow a gap in r²SCAN+rVV10 was typically 25 to 40% narrower than HSE06's, which may itself be too narrow."]}, "run_times": {"this_property": ["Our DFT code, r²SCAN+rVV10 single point with density of states (44 atoms, 60 k-points, 480-point k-mesh for the density of states): 96 s on 16 vCPUs (AMD EPYC)."]}}